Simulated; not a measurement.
{"formula": "YWN3", "space_group": "P2_1/m", "property": "point defect", "of": {"defect": "W on Y's site"}, "method": {"name": "r²SCAN supercell at one k-point, searched from several starting structures in PBEsol, relaxed in VASP, given its energies by single points in our DFT code, corrected for its size, and set against HSE06's band edges", "program": "VASP 6.6.1 for the supercells' structures, with our DFT code for their energies, our DFT code for the band edges and the permittivity, and pydefect 0.10.1 for the correction", "known_error": "This sort of defect wasn't checked systematically, but donors' levels deeper than 0.1 eV were 0.4 eV from measured ones on average, and anion vacancies' 0.6 eV; formation energies were 0.5 eV off for Schottky and Frenkel pairs, nearly all in halides, and a like calculation of neutral oxygen vacancies was 0.8 eV off. All those tests but the oxygen vacancies' had VASP's energies for the supercells, and not our DFT code's. The cells weren't relaxed again in our DFT code, which would usually change the energies only slightly. A capture's relaxation and emission peak are more sensitive to that."}, "notes": ["Charges from +3 to −1 were calculated, in a supercell of 80 atoms whose images lie 10.9 Å apart. There, at one mean-value k-point, away from Γ, VASP relaxed 19 defect structures with PBEsol, and then, with r²SCAN, the best at each charge that the defect held. A relaxation stops, often at its first step in the second functional, once it is predicted to gain under 4 meV more in the first or 8 meV in the second, and that gain is counted. One that runs out of steps may have up to 50 meV left. The size correction (after Kumagai and Oba) uses a static permittivity of 13 to 24 by axis.", "Each charge's spin was chosen at a k-point that splits degenerate levels, and in PBEsol unless another came close there, so a higher one may be the true one. Only the nearest neighbours are listed, so longer bonds may be left out.", "The remaining notes are on the crystal's structure and ground state.", "The gap in r²SCAN is typically 20 to 30% too narrow, by our tests."], "caution": "Some of these results are doubtful; see the notes after them.", "values": {"host_band_gap_eV": 2.39, "stable_charges": [3, 2, 1, 0], "transition_levels": [{"charges": "+3/+2", "above_valence_band_eV": 1.43, "below_conduction_band_eV": 0.96}, {"charges": "+2/+1", "above_valence_band_eV": 1.73, "below_conduction_band_eV": 0.66}, {"charges": "+1/0", "above_valence_band_eV": 2.14, "below_conduction_band_eV": 0.25}], "formation_energy_with_fermi_level_at_valence_band_top_eV": {"+3": -1.88, "+2": -0.45, "+1": 1.28, "0": 3.42, "-1": 5.91}, "formation_energy_with_fermi_level_in_mid_gap_eV": 1.7, "growth_for_these_energies": {"chemical_potentials_from_elements_at_0_K_eV": {"W": 0.0, "Y": -2.91}, "in_equilibrium_with": ["elemental W", "solid YN from the Materials Project"]}, "unpaired_electrons": {"+3": 0, "+2": 1, "+1": null, "0": 1}, "capture_of_a_carrier": {"charge_before": 2, "captures": "hole", "zero_phonon_line_eV": 1.43, "relaxation_energy_eV": 0.56, "mean_phonon_energy_meV": 63, "huang_rhys_factor": 8.8, "classical_barrier_to_nonradiative_capture_eV": 0.34, "emission_peak_if_radiative_eV": 0.87, "emission_width_at_300_K_eV": 0.48}}, "structure": {"cell": {"a": 5.714, "b": 3.633, "c": 7.924, "beta": 108.28}, "sites": [["Y", "2e", 0.2015, 0.25, 0.3998], ["W", "2e", 0.3847, 0.25, 0.8197], ["N", "2e", 0.0728, 0.25, 0.6539], ["N", "2e", 0.5612, 0.25, 0.6637], ["N", "2e", 0.6324, 0.25, 0.0904]], "relaxed_in": "r²SCAN", "starting_structure": "a calculated one from the Materials Project"}, "ground_state": {"method": "r²SCAN", "program": "our DFT code", "energy_above_hull_meV_per_atom": 36, "magnetic_order": "none"}, "notes_on_the_results": {"notes": ["Aligned by the mean electrostatic potential, HSE06's valence-band top lies 0.42 eV below r²SCAN's, and its conduction-band bottom 0.27 eV above r²SCAN's, whose gap is 1.70 eV with the supercell's settings. These values leave out spin–orbit coupling, which hardly changes the ground state's gap. Unless it is said below, a deep level stays put while those edges move, so its depth changes by that edge's shift.", "The formation energies and levels are from single points in our DFT code with r²SCAN, at the same k-point, on the structures that VASP relaxed: the perfect cell's and the defect's at charges of +3, +2, +1, 0 and −1. The elements' energies are our DFT code's too, as the chemical potentials are. The structures, the spins, the orbitals that decide which states count and the relaxation that follows a capture are VASP's. So are r²SCAN's own gap and band edges above.", "No negative state was found to be stable in the gap (though the crossing (0/−1) lies only 0.11 eV inside the conduction band).", "At a charge of +3, it has 6 N at 1.89 to 2.52 Å, where Y had 6 N at 2.35 to 2.43 Å, and lies 0.3 Å off the site. At a charge of +2, with one unpaired electron and 53% of the atoms' spin on one W, it has 6 N at 1.92 to 2.41 Å, where Y had 6 N at 2.35 to 2.43 Å, and lies 0.3 Å off the site. At a charge of +1, with two unpaired electrons and 58% of the atoms' spin on one W, it has 6 N at 2.05 to 2.25 Å, where Y had 6 N at 2.35 to 2.43 Å. At a charge of 0, with one unpaired electron and 55% of the atoms' spin on one W, it has 6 N at 2.05 to 2.24 Å, where Y had 6 N at 2.35 to 2.43 Å, and lies 0.3 Å off the site.", "By these energies the crystal can't form from N₂ at 1000 K and 1 bar (−1.03 eV for N), so the growth that needs the least of that gas is taken, whether or not it is the best.", "At a charge of +2 the defect can capture a hole from the valence-band top, which frees 1.43 eV. The atoms then move, by 2.4 amu^½ Å in mass-weighted distance, and give 0.56 eV to phonons, so the emission peaks at 0.87 eV. Of that relaxation, 0.23 eV is the correction for the cell's size, mostly for the ions' polarisation beyond it. The motion and its forces are only those within the cell. By the forces that set off that motion, the phonons' mean energy is 63 meV, and so the Huang–Rhys factor is 8.8. That makes the band 0.44 eV wide at half its height in the cold, and 0.48 eV at 300 K. The two states' parabolas cross 0.34 eV up, which is the classical barrier to capture without light. Any error in HSE06's gap passes into these energies. Stiff modes rule the phonons' mean energy, so the Huang–Rhys factor is a lower bound. This isn't the light of a transition within W's own d or f shells, which wasn't calculated. In our tests in GaN, this method's emission peaks were 0.15 to 0.9 eV too low.", "Where W has a partly filled d or f shell, its levels are less sure, since r²SCAN misplaces such a shell. The spin isn't settled, since with no unpaired electrons the charge of +1 lies only about 0.01 eV higher than with two.", "With the Fermi level less than 0.63 eV above the valence-band top its energy is below zero, so it would form until it had pushed the Fermi level back.", "The remaining notes are on the crystal's structure and ground state.", "The crystal lies 36 meV per atom above another structure of this formula, one from our own calculations in space group Pnma."]}, "run_times": {"this_property": ["Our DFT code, r²SCAN single point (10 atoms, 60 k-points): 7 s on 4 vCPUs (AMD EPYC).", "Our DFT code, HSE06 single point with band energies (10 atoms, 60 k-points, bands at 1 k-point): 62 s on 16 vCPUs (AMD EPYC).", "Our DFT code, r²SCAN single point with band energies (10 atoms, 120 k-points, bands at 4 k-points): 9 s on 4 vCPUs (AMD EPYC).", "Our DFT code, r²SCAN DFPT Γ-point phonons, permittivity and Born charges with their ground state (10 atoms, 96 k-points, further k-points of its own for the field's response): 36 s on 16 vCPUs (AMD EPYC).", "pydefect, finite-size charge corrections, 23 runs: 2 to 6 s each on 4 vCPUs, summing to 68 s.", "Our DFT code, r²SCAN single point, 6 runs (80 atoms, 1 k-point): from 19 s (charged cell) to 1.7 min (spin-polarised) on 4 vCPUs (Intel Xeon), summing to 5.3 min.", "Its runs, timed or not, include those on the perfect crystal, and any on an element, but not those behind its hull of competing phases."]}}